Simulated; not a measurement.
{"formula": "PbTe", "space_group": "Fm-3m", "property": "pair of antisites", "of": {"defect": "Pb and Te on each other's sites", "charge": 0}, "method": {"name": "r²SCAN+rVV10 supercell, relaxed in a fixed cell", "program": "dft", "known_error": "It wasn't checked against measurement; in our tests larger cells changed it by up to 0.52 eV, and may change it by more where the two atoms aren't neighbours or leave their sites."}, "notes": ["Two nearby atoms of unlike elements, from among Pb and Te, were exchanged in a supercell of 64 atoms that repeats every 13.0 Å, and all atoms were relaxed in the fixed cell.", "Only the neutral defect was calculated, though in a crystal with a gap a charged one may cost less.", "The values leave out spin–orbit coupling.", "The remaining notes are on the crystal's structure and ground state.", "The ground state's two gaps alone don't show whether spin–orbit coupling has inverted the bands.", "Without spin–orbit coupling, the gap in r²SCAN+rVV10 of a compound of Pb, Bi or Po can be far wider than the real one, as it is in PbTe and Bi₂Te₃.", "With spin–orbit coupling a gap in r²SCAN+rVV10 is usually too narrow, unless the bands are inverted, so it needn't be nearer the real one than the gap without."], "caution": "The crystal's structure or ground state is in some doubt; see the notes after the results.", "structure": {"cell": {"a": 6.491}, "sites": [["Pb", "4a", 0, 0, 0], ["Te", "4b", 0.5, 0.5, 0.5]], "relaxed_in": "r²SCAN+rVV10", "starting_structure": "a calculated one from the Materials Project"}, "values": {"energy_to_exchange_two_nearby_atoms_eV": 2.87}, "ground_state": {"method": "r²SCAN+rVV10", "program": "dft", "energy_above_hull_meV_per_atom": 0, "magnetic_order": "none"}, "notes_on_the_results": {"notes": ["The pair is Pb–Te (3.25 Å), whose exchange takes 2.87 eV.", "The mean distance to the atoms that were nearest to each site goes from 3.25 to 3.31 Å with Te on Pb's site (5 Te and 1 Pb, which end at 2.83 to 3.70 Å) and from 3.25 to 3.23 Å with Pb on Te's site (1 Te and 5 Pb, which end at 2.83 to 3.45 Å). Those atoms are each site's nearest before the swap, and needn't be so afterwards. The only distance that shortens by 0.4 Å or more, to under 3.6 Å, is Pb–Te, from 3.25 to 2.83 Å.", "The crystal's gap in r²SCAN+rVV10 is 1.02 eV, and the swap leaves no level deep in it, and no free electrons or holes. Its empty levels lie down to about 0.2 eV under the conduction band.", "The final run's finer k-points raised the swap's energy by 0.28 eV, which is included. A learned potential (PET-OMat) gave DFT its first guess, and found no other low minimum by pushing the atoms around this pair, leaving aside any in which it goes back.", "The remaining notes are on the crystal's structure and ground state.", "The crystal's relaxation moved far from the starting structure.", "The crystal's relaxation began in space group Pnma with 8 atoms in the primitive cell, and ended within 0.03 Å of the higher symmetry of space group Fm-3m."]}, "run_times": {"this_property": ["The learned potential PET-OMat, relaxations of a supercell with an antisite pair (64 atoms, 1 defect position): 38 s on 16 vCPUs (AMD EPYC).", "r²SCAN+rVV10 relaxation in a fixed cell, 2 runs (64 atoms, 4 k-points): 42 s (4 steps) and 57 s (6 steps) on 16 vCPUs (AMD EPYC).", "r²SCAN+rVV10 single point, 4 runs (64 atoms): from 47 s (4 k-points, spin-polarised) to 84 s (3×3×3 k-mesh) on 16 vCPUs (AMD EPYC), summing to 4.2 min.", "r²SCAN+rVV10 single point, 2 runs (2 atoms): 3 s (128 k-points) and 6 s (864 k-points) on 4 vCPUs.", "Together these used 1.7 vCPU-hours.", "Its runs, timed or not, include those on the perfect crystal."]}}